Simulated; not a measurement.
{"formula": "VB2", "space_group": "P6/mmm", "property": "relaxed structure and ground state", "method": {"name": "revPBE+D3", "program": "dft", "in_general": "The crystal is relaxed with density functional theory in a plane-wave PAW code, using revPBE+D3, with spin. That is revPBE, a GGA functional, with the D3(BJ) correction for dispersion forces. DFT starts from a learned potential's guess (PET-MAD or PET-OMat) where that lies near the starting structure, and from the starting structure too where the guess goes far. A few collinear magnetic orders are tried wherever a moment survives, and the relaxation keeps the starting symmetry unless such an order lowers it. All this is at 0 K, for perfectly ordered crystals, without zero-point energy, spin–orbit coupling or a Hubbard U."}, "structure": {"cell": {"a": 2.955, "c": 2.961}, "sites": [["V", "1a", 0, 0, 0], ["B", "2d", "1/3", "2/3", 0.5]], "relaxed_in": "revPBE+D3", "starting_structure": "a measured one from the Crystallography Open Database", "before_relaxation": {"space_group": "P6/mmm", "cell": {"a": 2.998, "c": 3.056}, "sites": [["V", "1a", 0, 0, 0], ["B", "2d", "1/3", "2/3", 0.5]]}}, "values": {"volume_Å3_per_atom": 7.46, "density_g_per_cm3": 5.38, "formation_energy_eV_per_atom": -0.849, "band_gap_eV": 0.0, "magnetic_order": "none"}, "measured": ["Measured at 295 K: a = 2.998 Å and c = 3.056 Å (Terlan et al., Acta Crystallographica B, 2015; COD 2107290). The relaxed volume is 5.9% smaller."], "notes_on_the_results": {"notes": ["Relaxed VB₂: space group P6/mmm, 3 atoms in the primitive cell, 7.46 Å³ per atom, 5.38 g/cm³", "Neighbours: V has 12 B at 2.26 Å and 8 V (6 at 2.95 and 2 at 2.96 Å). B has 3 B at 1.71 Å and 6 V at 2.26 Å.", "Formation energy: −0.849 eV per atom, from bcc V (space group Im-3m) and α-rhombohedral B (space group R-3m).", "Magnetism: no moments. No lower state came from starting with parallel or opposed spins.", "Band gap (revPBE+D3): none, so it is a metal. The density of states at the Fermi level, averaged over about 0.1 eV, is 0.39 per eV per atom."]}, "run_times": {"this_calculation": ["revPBE+D3 single point, 8 runs: from 1 s (3 atoms, 8×8×8 k-mesh, spin-polarised) to 6 s (6 atoms, 864 k-points, spin-polarised, light settings) on 4 vCPUs (AMD EPYC), summing to 22 s.", "revPBE+D3 relaxation, 2 runs (3 atoms): 3 s (1,764 k-points, 5 steps) and 9 s (22×22×22 k-mesh, 4 steps) on 4 vCPUs (AMD EPYC).", "revPBE+D3 single point with band energies (3 atoms, 13×13×13 k-mesh, bands at 632 k-points): 2 s on 4 vCPUs (AMD EPYC).", "s-dftd3, D3 dispersion energies at several volumes (3 atoms): 1 s on 4 vCPUs (AMD EPYC).", "Together these used 2.5 vCPU-minutes."]}}